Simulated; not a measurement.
{"formula": "Y3Ru2Sn7", "space_group": "Cmmm", "property": "relaxed structure and formation energy", "method": {"name": "r²SCAN", "program": "dft", "known_error": "On alloys and other crystals with few anions or none in our tests, it missed measured formation enthalpies by 0.05 eV per atom and volumes by 1.5% on average. Its competing phases and elements may have used any of our builds. Put on one zero, their energies agreed within 0.13 meV per atom in nine of ten, but about one magnetic run in fifty ended in another state."}, "notes": ["A learned potential took the relaxation's first steps, and DFT finished it. No distortion of lower symmetry was looked for, except any that an order of spins or orbitals brings, so the crystal may be unstable against one.", "The values with spin–orbit coupling rest on a further run, with no atom moved. All the others leave it out.", "The hull is built from a list of measured and predicted phases of these elements, in the same method. Most of those were relaxed by a learned potential and then loosely by DFT, which in a few left the potential's cell as it was.", "In our tests the cohesive energies of 22 transition metals missed by 0.4 eV per atom on average, and a compound carries its elements' errors in proportion.", "The states at the Fermi level are averaged over about 0.1 eV.", "A label such as Y1 counts that element's sites, in the structure's order.", "The formation energy is relative to hcp Y (ferromagnetic in r²SCAN, unlike the real metal; the moments lower that metal by about 40 meV per Y atom), hcp Ru and grey Sn.", "Our list of phases has no other structure of this formula, so none was compared.", "r²SCAN puts grey tin, the reference for Sn, about 0.1 eV per atom too far below white tin, the metal (against the real difference in Mehl et al., arXiv:2010.07168). So a metal's formation energy can be about 0.1 eV too high for each Sn atom, as our fit to measured intermetallics also finds, with a wide scatter. That changes its energy above the hull only where elemental Sn is a competing phase."], "structure": {"cell": {"a": 4.704, "b": 27.452, "c": 4.514}, "sites": [["Y", "2a", 0, 0, 0], ["Y", "4j", 0, 0.3178, 0.5], ["Ru", "4i", 0, 0.1281, 0], ["Sn", "2c", 0.5, 0, 0.5], ["Sn", "4i", 0, 0.2204, 0], ["Sn", "4i", 0, 0.4116, 0], ["Sn", "4j", 0, 0.0846, 0.5]], "relaxed_in": "r²SCAN", "before_relaxation": {"source": "a calculated one from the Alexandria database", "space_group": "Cmmm", "cell": {"a": 4.706, "b": 27.619, "c": 4.553}, "sites": [["Y", "2a", 0, 0, 0], ["Y", "4j", 0, 0.3183, 0.5], ["Ru", "4i", 0, 0.1282, 0], ["Sn", "2c", 0.5, 0, 0.5], ["Sn", "4i", 0, 0.2204, 0], ["Sn", "4i", 0, 0.4129, 0], ["Sn", "4j", 0, 0.0849, 0.5]]}}, "values": {"formation_energy_eV_per_atom": -0.459, "energy_above_hull_meV_per_atom": 95, "cohesive_energy_eV_per_atom": 4.44, "band_gap_eV": 0.0, "states_at_fermi_level_per_eV_per_atom": 0.56, "unenhanced_sommerfeld_coefficient_mJ_per_K2_per_mol_of_atoms": 1.32, "density_g_per_cm3": 7.41, "volume_Å3_per_atom": 24.29, "magnetic_order": "none", "formation_energy_with_spin_orbit_eV_per_atom": -0.458, "band_gap_with_spin_orbit_eV": 0.0, "states_at_fermi_level_with_spin_orbit_per_eV_per_atom": 0.55, "dimensions_of_bonding": 3, "is_polar": false, "nearest_neighbours_Å": {"Ru–Sn": 2.53, "Y–Sn": 3.24}, "neighbours": {"Y1": "12 Sn (4 at 3.24, 4 at 3.26 and 4 at 3.38 Å) and 2 Ru at 3.52 Å", "Y2": "10 Sn (6 at 3.42, 2 at 3.50 and 2 at 3.56 Å) and 4 Ru at 3.58 Å", "Ru": "5 Sn (1 at 2.53, 2 at 2.55 and 2 at 2.59 Å) and 5 Y (1 at 3.52 and 4 at 3.58 Å)", "Sn1": "4 Y at 3.26 Å and 8 Sn at 3.31 Å [cuboctahedron]", "Sn2": "1 Ru at 2.53 Å, 2 Sn at 2.86 Å and 6 Y (4 at 3.42 and 2 at 3.50 Å)", "Sn3 and Sn4": "2 Ru at 2.55 to 2.59 Å (124 to 130° apart), 6 Sn at 3.26 to 3.31 Å and 4 Y at 3.24 to 3.56 Å"}, "lowest_mixture_of_other_formulas": [{"formula": "Y7Ru6Sn23", "space_group": "P-3m1", "share_of_atoms": 0.6, "formation_energy_eV_per_atom": -0.485, "structure_is_by_analogy": true}, {"formula": "YRuSn2", "space_group": "Cmcm", "share_of_atoms": 0.267, "formation_energy_eV_per_atom": -0.559, "structure_is_from": "OQMD"}, {"formula": "YSn", "space_group": "Cmcm", "share_of_atoms": 0.133, "formation_energy_eV_per_atom": -0.853, "structure_is_by_analogy": true}], "energy_above_that_mixture_meV_per_atom": 95}, "notes_on_the_results": {"notes": ["No lower state came from starting with parallel or opposed spins."]}, "run_times": {"relaxation_and_ground_state": ["The learned potential PET-MAD, first guess at the structure, which DFT may not use (12 atoms): 12 s on 4 vCPUs (Intel Xeon).", "r²SCAN single point, 9 runs (12 atoms): from 9 s (120 k-points, light settings) to 41 s (120 k-points, spin-polarised, light settings) on 4 vCPUs, summing to 2.9 min.", "r²SCAN single point, 6 runs: from 21 s (12 atoms, 324 k-points) to 45 s (24 atoms, 98 k-points, spin-polarised, light settings) on 16 vCPUs (Intel Xeon), summing to 2.9 min.", "r²SCAN relaxation (12 atoms, 128 k-points, 5 steps): 19 s on 16 vCPUs (Intel Xeon).", "r²SCAN single point with band energies (12 atoms, 144 k-points, bands at 166 k-points): 19 s on 16 vCPUs (Intel Xeon).", "r²SCAN single point with density of states (12 atoms, 72 k-points, 576-point k-mesh for the density of states): 12 s on 16 vCPUs (Intel Xeon).", "r²SCAN+SOC single point with density of states (12 atoms, 72 k-points, 576-point k-mesh for the density of states): 28 s on 16 vCPUs (Intel Xeon).", "Together these used 79 vCPU-minutes."]}}